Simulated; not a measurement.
{"material": "amorphous Ti₀.₉Ta₀.₁O₁.₇₆N₀.₂ on 4H-SiC", "family": "amorphous insulators on GaN and silicon carbide", "design": {"channel": "4H-SiC", "host": "Ti", "guest": "Ta", "share": 0.1, "nitrogen": 0.1}, "what": "one periodic stack of amorphous Ti₀.₉Ta₀.₁O₁.₇₆N₀.₂ and 4H-SiC(0001), with two interfaces", "formula": "Ta3Ti30C120H24N7O69Si120", "method": "Quenched from the melt with the learned potential PET-MAD, and partly relaxed in r²SCAN with the channel's inner planes held. The barriers use this stack's line-up, HSE06 edges for the channel, and dielectric-dependent PBE0 edges for the vibrating glass. The channel is two mirrored halves, whose backs are capped with hydrogen and face each other across a gap.", "check_against_measurements": {"summary": "Barriers for holes were compared with 18 photoemission values from three groups, mostly of simple oxides on GaN. A change of insulator within one group's values was 0.63 eV off, against 1.03 eV for predicting no change, but among the metal oxides alone it was hardly better than predicting no change. Barriers for electrons failed the same check (1.6 eV off, no better than no change), and oxynitrides, the interface's own dipole and the other properties are unchecked.", "properties": {"barrier for holes": {"bar": "missed, with an error in a change of 0.63 eV, where 0.5 was allowed and predicting no change gives 1.03", "least_change_taken_as_resolved": "0.65 eV"}}, "failed": {"barrier for electrons": "an error in a change of 1.63 eV, against a bar of 0.50 and 1.60 for predicting no change"}}, "known_limit": "Against 12 measured cases on GaN and SiC, ten of this method's conduction edges were within about 0.8 eV, as often high as low. MgO's was about 3 eV too low, and that of an oxide of Al and Ti 1.5 eV too high. So a change in the barrier for electrons between insulators was no better than predicting none.", "caveats": ["By our own rule, a cell is partly crystallised if its cations' strongest Bragg peak is over half a perfect crystal's. Glassy ones have 0.15 to 0.4 of it, and some lie between.", "The hybrid's gaps of these glasses can miss those of real films by about 2 eV either way. Silica's is 9.9 eV against a measured 8.9 (Afanas'ev and Stesmans, 2000), and MgO's barriers on GaN are 2.3 eV for holes and 0.1 for electrons, against a measured 1.2 and 2.8 (Supardan and colleagues, 2019)."], "quench_ps": 13.8, "partly_crystallised": false, "strongest_bragg_peak_of_the_cations": 0.296, "barriers_ev": {"electrons": -0.192, "holes": 1.071}, "r2scan_gap_at_one_k_point_ev": 1.939, "largest_force_left_ev_angstrom": 0.06, "structure_from_learned_potential": {"lattice_angstrom": [[9.228, 5.328, 0.0], [-9.228, 5.328, 0.0], [0.0, 0.0, 45.065]], "sites_fractional": [["Si", 0.9989, 0.502, 0.6083], ["Si", 0.1685, 0.8402, 0.6089], ["Si", 0.0018, 0.0042, 0.6075], ["Si", 0.1668, 0.3362, 0.6068], ["Si", 0.3353, 0.6679, 0.6083], ["Si", 0.3348, 0.1717, 0.6075], ["Si", 0.4989, 0.5029, 0.6083], ["Si", 0.6717, 0.8427, 0.6089], ["Si", 0.4987, 0.0036, 0.6085], ["Si", 0.6682, 0.3406, 0.609], ["Si", 0.8374, 0.6711, 0.6076], ["Si", 0.8371, 0.1708, 0.6089], ["C", 0.1676, 0.6708, 0.5957], ["C", 0.3334, 0.004, 0.5939], ["C", 0.1678, 0.1697, 0.5937], ["C", 0.3338, 0.502, 0.5935], ["C", 0.5016, 0.8369, 0.5949], ["C", 0.5016, 0.3374, 0.5943], ["C", 0.6682, 0.6711, 0.5956], ["C", 0.8368, 0.0058, 0.5937], ["C", 0.6689, 0.1715, 0.5958], ["C", 0.8343, 0.5034, 0.5939], ["C", 0.0019, 0.8377, 0.5939], ["C", 0.0006, 0.3371, 0.5939], ["Si", 0.1668, 0.6675, 0.5529], ["Si", 0.3331, 0.0004, 0.5523], ["Si", 0.1667, 0.167, 0.552], ["Si", 0.3335, 0.5002, 0.552], ["Si", 0.5003, 0.8339, 0.5527], ["Si", 0.5003, 0.334, 0.5523], ["Si", 0.6668, 0.6675, 0.5528], ["Si", 0.8339, 0.0011, 0.5522], ["Si", 0.6671, 0.1676, 0.553], ["Si", 0.8333, 0.5003, 0.5522], ["Si", 0.0004, 0.8341, 0.5522], ["Si", 0.9998, 0.3338, 0.5522], ["C", 0.1667, 0.5, 0.5384], ["C", 0.3333, 0.8333, 0.5384], ["C", 0.1667, 1.0, 0.5384], ["C", 0.3333, 0.3333, 0.5384], ["C", 0.5, 0.6667, 0.5384], ["C", 0.5, 0.1667, 0.5384], ["C", 0.6667, 0.5, 0.5384], ["C", 0.8333, 0.8333, 0.5384], ["C", 0.6667, 1.0, 0.5384], ["C", 0.8333, 0.3333, 0.5384], ["C", 0.0, 0.6667, 0.5384], ["C", 0.0, 0.1667, 0.5384], ["Si", 0.1667, 0.5, 0.4964], ["Si", 0.3333, 0.8333, 0.4964], ["Si", 0.1667, 1.0, 0.4964], ["Si", 0.3333, 0.3333, 0.4964], ["Si", 0.5, 0.6667, 0.4964], ["Si", 0.5, 0.1667, 0.4964], ["Si", 0.6667, 0.5, 0.4964], ["Si", 0.8333, 0.8333, 0.4964], ["Si", 0.6667, 1.0, 0.4964], ["Si", 0.8333, 0.3333, 0.4964], ["Si", 0.0, 0.6667, 0.4964], ["Si", 0.0, 0.1667, 0.4964], ["C", 0.1667, 0.6667, 0.4824], ["C", 0.3333, 0.0, 0.4824], ["C", 0.1667, 0.1667, 0.4824], ["C", 0.3333, 0.5, 0.4824], ["C", 0.5, 0.8333, 0.4824], ["C", 0.5, 0.3333, 0.4824], ["C", 0.6667, 0.6667, 0.4824], ["C", 0.8333, 0.0, 0.4824], ["C", 0.6667, 0.1667, 0.4824], ["C", 0.8333, 0.5, 0.4824], ["C", 0.0, 0.8333, 0.4824], ["C", 0.0, 0.3333, 0.4824], ["Si", 0.1667, 0.6667, 0.4405], ["Si", 0.3333, 0.0, 0.4405], ["Si", 0.1667, 0.1667, 0.4405], ["Si", 0.3333, 0.5, 0.4405], ["Si", 0.5, 0.8333, 0.4405], ["Si", 0.5, 0.3333, 0.4405], ["Si", 0.6667, 0.6667, 0.4405], ["Si", 0.8333, 0.0, 0.4405], ["Si", 0.6667, 0.1667, 0.4405], ["Si", 0.8333, 0.5, 0.4405], ["Si", 0.0, 0.8333, 0.4405], ["Si", 0.0, 0.3333, 0.4405], ["C", 1.0, 0.5, 0.4266], ["C", 0.1667, 0.8333, 0.4266], ["C", 0.0, 0.0, 0.4266], ["C", 0.1667, 0.3333, 0.4266], ["C", 0.3333, 0.6667, 0.4266], ["C", 0.3333, 0.1667, 0.4266], ["C", 0.5, 0.5, 0.4266], ["C", 0.6667, 0.8333, 0.4266], ["C", 0.5, 1.0, 0.4266], ["C", 0.6667, 0.3333, 0.4266], ["C", 0.8333, 0.6667, 0.4266], ["C", 0.8333, 0.1667, 0.4266], ["Si", 1.0, 0.5, 0.3846], ["Si", 0.1667, 0.8333, 0.3846], ["Si", 0.0, 0.0, 0.3846], ["Si", 0.1667, 0.3333, 0.3846], ["Si", 0.3333, 0.6667, 0.3846], ["Si", 0.3333, 0.1667, 0.3846], ["Si", 0.5, 0.5, 0.3846], ["Si", 0.6667, 0.8333, 0.3846], ["Si", 0.5, 1.0, 0.3846], ["Si", 0.6667, 0.3333, 0.3846], ["Si", 0.8333, 0.6667, 0.3846], ["Si", 0.8333, 0.1667, 0.3846], ["C", 0.1667, 0.6667, 0.3706], ["C", 0.3333, 0.0, 0.3706], ["C", 0.1667, 0.1667, 0.3706], ["C", 0.3333, 0.5, 0.3706], ["C", 0.5, 0.8333, 0.3706], ["C", 0.5, 0.3333, 0.3706], ["C", 0.6667, 0.6667, 0.3706], ["C", 0.8333, 0.0, 0.3706], ["C", 0.6667, 0.1667, 0.3706], ["C", 0.8333, 0.5, 0.3706], ["C", 0.0, 0.8333, 0.3706], ["C", 0.0, 0.3333, 0.3706], ["H", 0.1667, 0.6667, 0.3469], ["H", 0.3333, 0.0, 0.3469], ["H", 0.1667, 0.1667, 0.3469], ["H", 0.3333, 0.5, 0.3469], ["H", 0.5, 0.8333, 0.3469], ["H", 0.5, 0.3333, 0.3469], ["H", 0.6667, 0.6667, 0.3469], ["H", 0.8333, 0.0, 0.3469], ["H", 0.6667, 0.1667, 0.3469], ["H", 0.8333, 0.5, 0.3469], ["H", 0.0, 0.8333, 0.3469], ["H", 0.0, 0.3333, 0.3469], ["Si", 0.0008, 0.5064, 0.9988], ["Si", 0.1654, 0.8364, 0.9999], ["Si", 0.9985, 0.9998, 0.0022], ["Si", 0.1673, 0.3332, 0.0005], ["Si", 0.3272, 0.6697, 0.9973], ["Si", 0.3308, 0.1652, 0.001], ["Si", 0.4962, 0.4983, 0.0004], ["Si", 0.6663, 0.8326, 0.0017], ["Si", 0.4998, 0.0001, 0.9972], ["Si", 0.6663, 0.3369, 0.9996], ["Si", 0.8306, 0.6656, 0.0006], ["Si", 0.8331, 0.1643, 0.9987], ["C", 0.1655, 0.6698, 0.0139], ["C", 0.3344, 0.0003, 0.0134], ["C", 0.1652, 0.1665, 0.0151], ["C", 0.332, 0.504, 0.013], ["C", 0.4973, 0.833, 0.0125], ["C", 0.4981, 0.333, 0.0143], ["C", 0.6633, 0.6641, 0.0143], ["C", 0.8324, 0.0007, 0.0151], ["C", 0.6665, 0.1674, 0.0119], ["C", 0.8335, 0.5007, 0.0141], ["C", 0.998, 0.8326, 0.0143], ["C", 0.9988, 0.3351, 0.0119], ["Si", 0.1666, 0.6672, 0.0556], ["Si", 0.334, 0.9998, 0.0555], ["Si", 0.1665, 0.1668, 0.0564], ["Si", 0.3333, 0.5014, 0.0554], ["Si", 0.4987, 0.8331, 0.0551], ["Si", 0.4998, 0.3333, 0.056], ["Si", 0.6659, 0.6658, 0.0561], ["Si", 0.8332, 0.0005, 0.0564], ["Si", 0.6664, 0.1665, 0.0549], ["Si", 0.8337, 0.5001, 0.0558], ["Si", 0.9997, 0.8328, 0.0561], ["Si", 0.9995, 0.3337, 0.0551], ["C", 0.1667, 0.5, 0.0697], ["C", 0.3333, 0.8333, 0.0697], ["C", 0.1667, 1.0, 0.0697], ["C", 0.3333, 0.3333, 0.0697], ["C", 0.5, 0.6667, 0.0697], ["C", 0.5, 0.1667, 0.0697], ["C", 0.6667, 0.5, 0.0697], ["C", 0.8333, 0.8333, 0.0697], ["C", 0.6667, 1.0, 0.0697], ["C", 0.8333, 0.3333, 0.0697], ["C", 0.0, 0.6667, 0.0697], ["C", 0.0, 0.1667, 0.0697], ["Si", 0.1667, 0.5, 0.1117], ["Si", 0.3333, 0.8333, 0.1117], ["Si", 0.1667, 1.0, 0.1117], ["Si", 0.3333, 0.3333, 0.1117], ["Si", 0.5, 0.6667, 0.1117], ["Si", 0.5, 0.1667, 0.1117], ["Si", 0.6667, 0.5, 0.1117], ["Si", 0.8333, 0.8333, 0.1117], ["Si", 0.6667, 1.0, 0.1117], ["Si", 0.8333, 0.3333, 0.1117], ["Si", 0.0, 0.6667, 0.1117], ["Si", 0.0, 0.1667, 0.1117], ["C", 0.1667, 0.6667, 0.1257], ["C", 0.3333, 0.0, 0.1257], ["C", 0.1667, 0.1667, 0.1257], ["C", 0.3333, 0.5, 0.1257], ["C", 0.5, 0.8333, 0.1257], ["C", 0.5, 0.3333, 0.1257], ["C", 0.6667, 0.6667, 0.1257], ["C", 0.8333, 0.0, 0.1257], ["C", 0.6667, 0.1667, 0.1257], ["C", 0.8333, 0.5, 0.1257], ["C", 0.0, 0.8333, 0.1257], ["C", 0.0, 0.3333, 0.1257], ["Si", 0.1667, 0.6667, 0.1676], ["Si", 0.3333, 0.0, 0.1676], ["Si", 0.1667, 0.1667, 0.1676], ["Si", 0.3333, 0.5, 0.1676], ["Si", 0.5, 0.8333, 0.1676], ["Si", 0.5, 0.3333, 0.1676], ["Si", 0.6667, 0.6667, 0.1676], ["Si", 0.8333, 0.0, 0.1676], ["Si", 0.6667, 0.1667, 0.1676], ["Si", 0.8333, 0.5, 0.1676], ["Si", 0.0, 0.8333, 0.1676], ["Si", 0.0, 0.3333, 0.1676], ["C", 1.0, 0.5, 0.1815], ["C", 0.1667, 0.8333, 0.1815], ["C", 0.0, 0.0, 0.1815], ["C", 0.1667, 0.3333, 0.1815], ["C", 0.3333, 0.6667, 0.1815], ["C", 0.3333, 0.1667, 0.1815], ["C", 0.5, 0.5, 0.1815], ["C", 0.6667, 0.8333, 0.1815], ["C", 0.5, 1.0, 0.1815], ["C", 0.6667, 0.3333, 0.1815], ["C", 0.8333, 0.6667, 0.1815], ["C", 0.8333, 0.1667, 0.1815], ["Si", 1.0, 0.5, 0.2235], ["Si", 0.1667, 0.8333, 0.2235], ["Si", 0.0, 0.0, 0.2235], ["Si", 0.1667, 0.3333, 0.2235], ["Si", 0.3333, 0.6667, 0.2235], ["Si", 0.3333, 0.1667, 0.2235], ["Si", 0.5, 0.5, 0.2235], ["Si", 0.6667, 0.8333, 0.2235], ["Si", 0.5, 1.0, 0.2235], ["Si", 0.6667, 0.3333, 0.2235], ["Si", 0.8333, 0.6667, 0.2235], ["Si", 0.8333, 0.1667, 0.2235], ["C", 0.1667, 0.6667, 0.2375], ["C", 0.3333, 0.0, 0.2375], ["C", 0.1667, 0.1667, 0.2375], ["C", 0.3333, 0.5, 0.2375], ["C", 0.5, 0.8333, 0.2375], ["C", 0.5, 0.3333, 0.2375], ["C", 0.6667, 0.6667, 0.2375], ["C", 0.8333, 0.0, 0.2375], ["C", 0.6667, 0.1667, 0.2375], ["C", 0.8333, 0.5, 0.2375], ["C", 0.0, 0.8333, 0.2375], ["C", 0.0, 0.3333, 0.2375], ["H", 0.1667, 0.6667, 0.2612], ["H", 0.3333, 0.0, 0.2612], ["H", 0.1667, 0.1667, 0.2612], ["H", 0.3333, 0.5, 0.2612], ["H", 0.5, 0.8333, 0.2612], ["H", 0.5, 0.3333, 0.2612], ["H", 0.6667, 0.6667, 0.2612], ["H", 0.8333, 0.0, 0.2612], ["H", 0.6667, 0.1667, 0.2612], ["H", 0.8333, 0.5, 0.2612], ["H", 0.0, 0.8333, 0.2612], ["H", 0.0, 0.3333, 0.2612], ["O", 0.2298, 0.2023, 0.7412], ["O", 0.5037, 0.3593, 0.9161], ["O", 0.8611, 0.6755, 0.6439], ["Ti", 0.8189, 0.0077, 0.6731], ["O", 0.2283, 0.9295, 0.7577], ["O", 0.486, 0.4956, 0.6447], ["O", 0.8701, 0.3761, 0.6931], ["O", 0.9927, 0.994, 0.9657], ["O", 0.1577, 0.0012, 0.6922], ["O", 0.0957, 0.5754, 0.9012], ["O", 0.1823, 0.4778, 0.693], ["Ti", 0.1667, 0.1811, 0.6712], ["O", 0.8421, 0.8441, 0.6904], ["O", 0.3389, 0.6504, 0.6441], ["Ti", 0.8114, 0.9773, 0.9422], ["O", 0.1056, 0.0849, 0.8455], ["Ta", 0.5227, 0.1157, 0.8218], ["Ti", 0.4997, 0.6743, 0.7669], ["O", 0.3337, 0.1801, 0.6442], ["O", 0.9071, 0.0626, 0.8011], ["O", 0.5557, 0.6792, 0.862], ["N", 0.3619, 0.8719, 0.6987], ["Ti", 0.9535, 0.632, 0.8841], ["O", 0.3832, 0.0654, 0.8589], ["Ti", 0.8348, 0.4988, 0.6735], ["Ti", 0.3661, 0.5423, 0.673], ["N", 0.3691, 0.8888, 0.8169], ["O", 0.6168, 0.2956, 0.8485], ["O", 0.0797, 0.2995, 0.8625], ["Ti", 0.5195, 0.9795, 0.92], ["O", 0.0133, 0.5337, 0.9625], ["O", 0.5681, 0.9261, 0.8515], ["Ti", 0.0967, 0.484, 0.856], ["O", 0.9204, 0.9333, 0.9144], ["O", 0.3184, 0.1635, 0.9649], ["Ti", 0.5084, 0.8564, 0.7122], ["O", 0.0732, 0.3566, 0.7524], ["N", 0.3483, 0.5132, 0.7498], ["Ti", 0.2091, 0.3577, 0.7276], ["O", 0.3958, 0.6076, 0.8033], ["Ta", 0.6832, 0.5105, 0.9362], ["O", 0.9476, 0.5152, 0.854], ["Ti", 0.7307, 0.9937, 0.827], ["O", 0.6831, 0.8365, 0.9657], ["Ti", 0.503, 0.2462, 0.8789], ["O", 0.6933, 0.0007, 0.6993], ["Ti", 0.6834, 0.6827, 0.7104], ["O", 0.967, 0.6749, 0.6932], ["O", 0.667, 0.5042, 0.6936], ["Ti", 0.9979, 0.8244, 0.6716], ["O", 0.9684, 0.946, 0.7503], ["O", 0.9135, 0.8124, 0.8077], ["Ti", 0.1495, 0.6709, 0.9374], ["O", 0.4886, 0.481, 0.9633], ["O", 0.6733, 0.9336, 0.9117], ["Ti", 0.0793, 0.9423, 0.9331], ["O", 0.2118, 0.3045, 0.7979], ["O", 0.1677, 0.8574, 0.6456], ["O", 0.4722, 0.167, 0.7895], ["N", 0.5136, 0.682, 0.6985], ["O", 0.0702, 0.4149, 0.8168], ["Ti", 0.9705, 0.8851, 0.8447], ["Ti", 0.4953, 0.3388, 0.6744], ["Ti", 0.3112, 0.8385, 0.7768], ["O", 0.6698, 0.3657, 0.6454], ["O", 0.007, 0.0065, 0.6445], ["O", 0.9809, 0.4851, 0.6447], ["O", 0.2757, 0.6599, 0.8534], ["O", 0.8292, 0.9409, 0.8562], ["O", 0.2487, 0.3718, 0.9082], ["O", 0.1885, 0.3302, 0.9648], ["Ti", 0.2952, 0.8646, 0.8586], ["O", 0.5012, 0.9952, 0.9609], ["Ta", 0.3253, 0.3164, 0.939], ["O", 0.4811, 0.0046, 0.6441], ["Ti", 0.4601, 0.7319, 0.8357], ["N", 0.0148, 0.1836, 0.6911], ["O", 0.3697, 0.3045, 0.8643], ["Ti", 0.1947, 0.4777, 0.7809], ["N", 0.3311, 0.3458, 0.6896], ["O", 0.8155, 0.6552, 0.9645], ["O", 0.159, 0.3296, 0.6434], ["O", 0.6453, 0.8344, 0.8028], ["Ti", 0.1511, 0.0161, 0.7365], ["Ti", 0.0085, 0.3454, 0.6741], ["O", 0.8476, 0.7274, 0.8709], ["O", 0.3504, 0.8595, 0.901], ["Ti", 0.3536, 0.9951, 0.6732], ["Ti", 0.836, 0.873, 0.7792], ["O", 0.1065, 0.8173, 0.857], ["O", 0.4679, 0.8307, 0.7545], ["N", 0.6876, 0.7197, 0.7515], ["O", 0.1871, 0.65, 0.7769], ["O", 0.8362, 0.1397, 0.9624], ["O", 0.8009, 0.5015, 0.9072], ["O", 0.664, 0.661, 0.9165], ["O", 0.7106, 0.1427, 0.8132], ["O", 0.6952, 0.874, 0.6444], ["Ti", 0.0665, 0.2241, 0.8201], ["Ti", 0.1978, 0.2265, 0.8787], ["O", 0.3028, 0.6763, 0.961], ["O", 0.2115, 0.1177, 0.9132], ["O", 0.4704, 0.1786, 0.6912], ["O", 0.6689, 0.3608, 0.9639], ["O", 0.5681, 0.1484, 0.9046], ["Ti", 0.7099, 0.7852, 0.886], ["O", 0.1592, 0.8426, 0.9634], ["O", 0.0554, 0.7764, 0.9157], ["O", 0.8534, 0.1735, 0.6456]]}, "structure_after_r2scan": {"lattice_angstrom": [[9.228, 5.328, 0.0], [-9.228, 5.328, 0.0], [0.0, 0.0, 45.065]], "sites_fractional": [["Si", 0.998, 0.4991, 0.6083], ["Si", 0.1679, 0.8372, 0.6086], ["Si", 0.0005, 0.0007, 0.6075], ["Si", 0.1659, 0.3337, 0.6069], ["Si", 0.3346, 0.6652, 0.6084], ["Si", 0.3341, 0.1689, 0.6073], ["Si", 0.4982, 0.5001, 0.6083], ["Si", 0.6704, 0.8397, 0.6087], ["Si", 0.498, 0.0007, 0.6084], ["Si", 0.6672, 0.3378, 0.6089], ["Si", 0.8365, 0.6682, 0.6074], ["Si", 0.8359, 0.1676, 0.6089], ["C", 0.167, 0.668, 0.5958], ["C", 0.3329, 0.0016, 0.5938], ["C", 0.1668, 0.1673, 0.5939], ["C", 0.3331, 0.4996, 0.5936], ["C", 0.5006, 0.8344, 0.5949], ["C", 0.5009, 0.3351, 0.5942], ["C", 0.6674, 0.6686, 0.5956], ["C", 0.8357, 0.003, 0.5937], ["C", 0.668, 0.169, 0.5959], ["C", 0.8336, 0.5008, 0.5939], ["C", 0.0012, 0.835, 0.5939], ["C", 0.9998, 0.3345, 0.5941], ["Si", 0.1666, 0.6669, 0.5529], ["Si", 0.3329, 0.0, 0.5522], ["Si", 0.1665, 0.1666, 0.5521], ["Si", 0.3333, 0.4998, 0.5521], ["Si", 0.5001, 0.8334, 0.5527], ["Si", 0.5002, 0.3336, 0.5523], ["Si", 0.6666, 0.667, 0.5528], ["Si", 0.8338, 0.0006, 0.5522], ["Si", 0.667, 0.1672, 0.553], ["Si", 0.8332, 0.4998, 0.5522], ["Si", 0.0003, 0.8337, 0.5521], ["Si", 0.9997, 0.3334, 0.5522], ["C", 0.1667, 0.5, 0.5384], ["C", 0.3333, 0.8333, 0.5384], ["C", 0.1667, 1.0, 0.5384], ["C", 0.3333, 0.3333, 0.5384], ["C", 0.5, 0.6667, 0.5384], ["C", 0.5, 0.1667, 0.5384], ["C", 0.6667, 0.5, 0.5384], ["C", 0.8333, 0.8333, 0.5384], ["C", 0.6667, 1.0, 0.5384], ["C", 0.8333, 0.3333, 0.5384], ["C", 0.0, 0.6667, 0.5384], ["C", 0.0, 0.1667, 0.5384], ["Si", 0.1667, 0.5, 0.4964], ["Si", 0.3333, 0.8333, 0.4964], ["Si", 0.1667, 1.0, 0.4964], ["Si", 0.3333, 0.3333, 0.4964], ["Si", 0.5, 0.6667, 0.4964], ["Si", 0.5, 0.1667, 0.4964], ["Si", 0.6667, 0.5, 0.4964], ["Si", 0.8333, 0.8333, 0.4964], ["Si", 0.6667, 1.0, 0.4964], ["Si", 0.8333, 0.3333, 0.4964], ["Si", 0.0, 0.6667, 0.4964], ["Si", 0.0, 0.1667, 0.4964], ["C", 0.1667, 0.6667, 0.4824], ["C", 0.3333, 0.0, 0.4824], ["C", 0.1667, 0.1667, 0.4824], ["C", 0.3333, 0.5, 0.4824], ["C", 0.5, 0.8333, 0.4824], ["C", 0.5, 0.3333, 0.4824], ["C", 0.6667, 0.6667, 0.4824], ["C", 0.8333, 0.0, 0.4824], ["C", 0.6667, 0.1667, 0.4824], ["C", 0.8333, 0.5, 0.4824], ["C", 0.0, 0.8333, 0.4824], ["C", 0.0, 0.3333, 0.4824], ["Si", 0.1667, 0.6667, 0.4405], ["Si", 0.3333, 0.0, 0.4405], ["Si", 0.1667, 0.1667, 0.4405], ["Si", 0.3333, 0.5, 0.4405], ["Si", 0.5, 0.8333, 0.4405], ["Si", 0.5, 0.3333, 0.4405], ["Si", 0.6667, 0.6667, 0.4405], ["Si", 0.8333, 0.0, 0.4405], ["Si", 0.6667, 0.1667, 0.4405], ["Si", 0.8333, 0.5, 0.4405], ["Si", 0.0, 0.8333, 0.4405], ["Si", 0.0, 0.3333, 0.4405], ["C", 1.0, 0.5, 0.4266], ["C", 0.1667, 0.8333, 0.4266], ["C", 0.0, 0.0, 0.4266], ["C", 0.1667, 0.3333, 0.4266], ["C", 0.3333, 0.6667, 0.4266], ["C", 0.3333, 0.1667, 0.4266], ["C", 0.5, 0.5, 0.4266], ["C", 0.6667, 0.8333, 0.4266], ["C", 0.5, 1.0, 0.4266], ["C", 0.6667, 0.3333, 0.4266], ["C", 0.8333, 0.6667, 0.4266], ["C", 0.8333, 0.1667, 0.4266], ["Si", 1.0, 0.5, 0.3846], ["Si", 0.1667, 0.8333, 0.3846], ["Si", 0.0, 0.0, 0.3846], ["Si", 0.1667, 0.3333, 0.3846], ["Si", 0.3333, 0.6667, 0.3846], ["Si", 0.3333, 0.1667, 0.3846], ["Si", 0.5, 0.5, 0.3846], ["Si", 0.6667, 0.8333, 0.3846], ["Si", 0.5, 1.0, 0.3846], ["Si", 0.6667, 0.3333, 0.3846], ["Si", 0.8333, 0.6667, 0.3846], ["Si", 0.8333, 0.1667, 0.3846], ["C", 0.1667, 0.6667, 0.3706], ["C", 0.3333, 0.0, 0.3706], ["C", 0.1667, 0.1667, 0.3706], ["C", 0.3333, 0.5, 0.3706], ["C", 0.5, 0.8333, 0.3706], ["C", 0.5, 0.3333, 0.3706], ["C", 0.6667, 0.6667, 0.3706], ["C", 0.8333, 0.0, 0.3706], ["C", 0.6667, 0.1667, 0.3706], ["C", 0.8333, 0.5, 0.3706], ["C", 0.0, 0.8333, 0.3706], ["C", 0.0, 0.3333, 0.3706], ["H", 0.1667, 0.6667, 0.3469], ["H", 0.3333, 0.0, 0.3469], ["H", 0.1667, 0.1667, 0.3469], ["H", 0.3333, 0.5, 0.3469], ["H", 0.5, 0.8333, 0.3469], ["H", 0.5, 0.3333, 0.3469], ["H", 0.6667, 0.6667, 0.3469], ["H", 0.8333, 0.0, 0.3469], ["H", 0.6667, 0.1667, 0.3469], ["H", 0.8333, 0.5, 0.3469], ["H", 0.0, 0.8333, 0.3469], ["H", 0.0, 0.3333, 0.3469], ["Si", 0.0016, 0.5042, 0.9987], ["Si", 0.1654, 0.8339, 0.0], ["Si", 0.9984, 0.9974, 0.0021], ["Si", 0.1679, 0.3313, 0.0003], ["Si", 0.3284, 0.6676, 0.9978], ["Si", 0.3313, 0.1631, 0.0013], ["Si", 0.4965, 0.4954, 0.0004], ["Si", 0.6662, 0.8302, 0.0018], ["Si", 0.4995, 0.997, 0.9978], ["Si", 0.6665, 0.3333, 0.0001], ["Si", 0.8305, 0.6626, 0.0005], ["Si", 0.833, 0.1618, 0.9986], ["C", 0.1659, 0.6678, 0.0139], ["C", 0.3343, 0.9981, 0.0135], ["C", 0.1651, 0.1645, 0.0149], ["C", 0.3324, 0.5017, 0.013], ["C", 0.4979, 0.8308, 0.0129], ["C", 0.4985, 0.3308, 0.0144], ["C", 0.6636, 0.662, 0.0142], ["C", 0.8326, 0.9985, 0.015], ["C", 0.6666, 0.1648, 0.0121], ["C", 0.8341, 0.4985, 0.014], ["C", 0.9977, 0.8303, 0.0142], ["C", 0.9994, 0.333, 0.0117], ["Si", 0.1666, 0.6669, 0.0556], ["Si", 0.3339, 0.9994, 0.0556], ["Si", 0.1663, 0.1663, 0.0563], ["Si", 0.3334, 0.501, 0.0554], ["Si", 0.4988, 0.8326, 0.0553], ["Si", 0.4998, 0.3329, 0.056], ["Si", 0.6658, 0.6653, 0.056], ["Si", 0.8333, 0.0002, 0.0563], ["Si", 0.6666, 0.166, 0.055], ["Si", 0.8339, 0.4998, 0.0557], ["Si", 0.9995, 0.8323, 0.056], ["Si", 0.9995, 0.3333, 0.055], ["C", 0.1667, 0.5, 0.0697], ["C", 0.3333, 0.8333, 0.0697], ["C", 0.1667, 1.0, 0.0697], ["C", 0.3333, 0.3333, 0.0697], ["C", 0.5, 0.6667, 0.0697], ["C", 0.5, 0.1667, 0.0697], ["C", 0.6667, 0.5, 0.0697], ["C", 0.8333, 0.8333, 0.0697], ["C", 0.6667, 1.0, 0.0697], ["C", 0.8333, 0.3333, 0.0697], ["C", 0.0, 0.6667, 0.0697], ["C", 0.0, 0.1667, 0.0697], ["Si", 0.1667, 0.5, 0.1117], ["Si", 0.3333, 0.8333, 0.1117], ["Si", 0.1667, 1.0, 0.1117], ["Si", 0.3333, 0.3333, 0.1117], ["Si", 0.5, 0.6667, 0.1117], ["Si", 0.5, 0.1667, 0.1117], ["Si", 0.6667, 0.5, 0.1117], ["Si", 0.8333, 0.8333, 0.1117], ["Si", 0.6667, 1.0, 0.1117], ["Si", 0.8333, 0.3333, 0.1117], ["Si", 0.0, 0.6667, 0.1117], ["Si", 0.0, 0.1667, 0.1117], ["C", 0.1667, 0.6667, 0.1257], ["C", 0.3333, 0.0, 0.1257], ["C", 0.1667, 0.1667, 0.1257], ["C", 0.3333, 0.5, 0.1257], ["C", 0.5, 0.8333, 0.1257], ["C", 0.5, 0.3333, 0.1257], ["C", 0.6667, 0.6667, 0.1257], ["C", 0.8333, 0.0, 0.1257], ["C", 0.6667, 0.1667, 0.1257], ["C", 0.8333, 0.5, 0.1257], ["C", 0.0, 0.8333, 0.1257], ["C", 0.0, 0.3333, 0.1257], ["Si", 0.1667, 0.6667, 0.1676], ["Si", 0.3333, 0.0, 0.1676], ["Si", 0.1667, 0.1667, 0.1676], ["Si", 0.3333, 0.5, 0.1676], ["Si", 0.5, 0.8333, 0.1676], ["Si", 0.5, 0.3333, 0.1676], ["Si", 0.6667, 0.6667, 0.1676], ["Si", 0.8333, 0.0, 0.1676], ["Si", 0.6667, 0.1667, 0.1676], ["Si", 0.8333, 0.5, 0.1676], ["Si", 0.0, 0.8333, 0.1676], ["Si", 0.0, 0.3333, 0.1676], ["C", 1.0, 0.5, 0.1815], ["C", 0.1667, 0.8333, 0.1815], ["C", 0.0, 0.0, 0.1815], ["C", 0.1667, 0.3333, 0.1815], ["C", 0.3333, 0.6667, 0.1815], ["C", 0.3333, 0.1667, 0.1815], ["C", 0.5, 0.5, 0.1815], ["C", 0.6667, 0.8333, 0.1815], ["C", 0.5, 1.0, 0.1815], ["C", 0.6667, 0.3333, 0.1815], ["C", 0.8333, 0.6667, 0.1815], ["C", 0.8333, 0.1667, 0.1815], ["Si", 1.0, 0.5, 0.2235], ["Si", 0.1667, 0.8333, 0.2235], ["Si", 0.0, 0.0, 0.2235], ["Si", 0.1667, 0.3333, 0.2235], ["Si", 0.3333, 0.6667, 0.2235], ["Si", 0.3333, 0.1667, 0.2235], ["Si", 0.5, 0.5, 0.2235], ["Si", 0.6667, 0.8333, 0.2235], ["Si", 0.5, 1.0, 0.2235], ["Si", 0.6667, 0.3333, 0.2235], ["Si", 0.8333, 0.6667, 0.2235], ["Si", 0.8333, 0.1667, 0.2235], ["C", 0.1667, 0.6667, 0.2375], ["C", 0.3333, 0.0, 0.2375], ["C", 0.1667, 0.1667, 0.2375], ["C", 0.3333, 0.5, 0.2375], ["C", 0.5, 0.8333, 0.2375], ["C", 0.5, 0.3333, 0.2375], ["C", 0.6667, 0.6667, 0.2375], ["C", 0.8333, 0.0, 0.2375], ["C", 0.6667, 0.1667, 0.2375], ["C", 0.8333, 0.5, 0.2375], ["C", 0.0, 0.8333, 0.2375], ["C", 0.0, 0.3333, 0.2375], ["H", 0.1667, 0.6667, 0.2612], ["H", 0.3333, 0.0, 0.2612], ["H", 0.1667, 0.1667, 0.2612], ["H", 0.3333, 0.5, 0.2612], ["H", 0.5, 0.8333, 0.2612], ["H", 0.5, 0.3333, 0.2612], ["H", 0.6667, 0.6667, 0.2612], ["H", 0.8333, 0.0, 0.2612], ["H", 0.6667, 0.1667, 0.2612], ["H", 0.8333, 0.5, 0.2612], ["H", 0.0, 0.8333, 0.2612], ["H", 0.0, 0.3333, 0.2612], ["O", 0.2269, 0.1889, 0.7405], ["O", 0.5039, 0.3478, 0.9164], ["O", 0.8596, 0.6708, 0.6437], ["Ti", 0.8149, 0.9995, 0.6727], ["O", 0.2367, 0.9193, 0.7557], ["O", 0.4836, 0.4888, 0.6447], ["O", 0.8679, 0.3676, 0.693], ["O", 0.9916, 0.9898, 0.9653], ["O", 0.1576, 0.9926, 0.6918], ["O", 0.0973, 0.5657, 0.9013], ["O", 0.1805, 0.4694, 0.6934], ["Ti", 0.1663, 0.1742, 0.6709], ["O", 0.8409, 0.8378, 0.6903], ["O", 0.3377, 0.6464, 0.6442], ["Ti", 0.81, 0.9727, 0.9424], ["O", 0.0974, 0.0636, 0.8459], ["Ta", 0.5152, 0.1135, 0.8214], ["Ti", 0.4993, 0.6592, 0.7675], ["O", 0.3324, 0.1744, 0.6441], ["O", 0.8935, 0.0383, 0.8004], ["O", 0.5607, 0.6449, 0.8634], ["N", 0.3608, 0.8617, 0.6979], ["Ti", 0.9592, 0.6182, 0.8844], ["O", 0.3858, 0.0468, 0.8602], ["Ti", 0.8354, 0.4926, 0.6734], ["Ti", 0.3624, 0.5348, 0.6724], ["N", 0.3584, 0.8911, 0.8146], ["O", 0.6178, 0.2813, 0.8502], ["O", 0.0756, 0.2802, 0.8623], ["Ti", 0.5141, 0.9601, 0.9212], ["O", 0.0168, 0.5318, 0.9623], ["O", 0.5439, 0.88, 0.8505], ["Ti", 0.094, 0.465, 0.8558], ["O", 0.9134, 0.9185, 0.9144], ["O", 0.3197, 0.1595, 0.965], ["Ti", 0.5064, 0.8448, 0.712], ["O", 0.0724, 0.3414, 0.7526], ["N", 0.3479, 0.497, 0.7497], ["Ti", 0.2082, 0.3466, 0.7272], ["O", 0.3907, 0.5778, 0.8033], ["Ta", 0.6847, 0.4995, 0.9368], ["O", 0.9457, 0.4961, 0.8543], ["Ti", 0.7159, 0.9628, 0.8263], ["O", 0.6816, 0.832, 0.9657], ["Ti", 0.503, 0.229, 0.8807], ["O", 0.6897, 0.9907, 0.6996], ["Ti", 0.6828, 0.6733, 0.7094], ["O", 0.9657, 0.6687, 0.693], ["O", 0.6659, 0.4952, 0.6936], ["Ti", 0.9955, 0.8179, 0.671], ["O", 0.9718, 0.9257, 0.7505], ["O", 0.912, 0.791, 0.8075], ["Ti", 0.1555, 0.6682, 0.9375], ["O", 0.4894, 0.4753, 0.9632], ["O", 0.672, 0.9216, 0.9115], ["Ti", 0.0745, 0.9293, 0.9334], ["O", 0.2024, 0.2771, 0.7984], ["O", 0.1671, 0.8531, 0.6454], ["O", 0.4761, 0.1875, 0.7912], ["N", 0.5132, 0.6727, 0.6978], ["O", 0.0621, 0.3903, 0.8167], ["Ti", 0.9703, 0.8642, 0.8444], ["Ti", 0.495, 0.3312, 0.6742], ["Ti", 0.3058, 0.8188, 0.7758], ["O", 0.6682, 0.3606, 0.6454], ["O", 0.0043, 0.9997, 0.6445], ["O", 0.9794, 0.4805, 0.6448], ["O", 0.2736, 0.6385, 0.8521], ["O", 0.8198, 0.9216, 0.855], ["O", 0.2506, 0.3589, 0.9071], ["O", 0.1901, 0.3279, 0.9645], ["Ti", 0.2999, 0.8471, 0.8557], ["O", 0.4989, 0.9867, 0.9616], ["Ta", 0.3261, 0.3107, 0.9394], ["O", 0.4811, 0.9995, 0.644], ["Ti", 0.4634, 0.6892, 0.838], ["N", 0.012, 0.1743, 0.6906], ["O", 0.3655, 0.2799, 0.8642], ["Ti", 0.1923, 0.4575, 0.7817], ["N", 0.3291, 0.3375, 0.6892], ["O", 0.8168, 0.6497, 0.9642], ["O", 0.1586, 0.3265, 0.6437], ["O", 0.6377, 0.8003, 0.8032], ["Ti", 0.1538, 0.0042, 0.7356], ["Ti", 0.007, 0.3381, 0.6741], ["O", 0.8518, 0.7176, 0.8721], ["O", 0.348, 0.8394, 0.9027], ["Ti", 0.3525, 0.9871, 0.6727], ["Ti", 0.8377, 0.8553, 0.7789], ["O", 0.1071, 0.797, 0.856], ["O", 0.4652, 0.8134, 0.7544], ["N", 0.6861, 0.7084, 0.7508], ["O", 0.1844, 0.6299, 0.7782], ["O", 0.8348, 0.1351, 0.9623], ["O", 0.8035, 0.4924, 0.9079], ["O", 0.6614, 0.6495, 0.9174], ["O", 0.6899, 0.1103, 0.8137], ["O", 0.691, 0.8672, 0.6444], ["Ti", 0.056, 0.2006, 0.8203], ["Ti", 0.1952, 0.2085, 0.879], ["O", 0.3062, 0.6735, 0.9614], ["O", 0.2066, 0.1045, 0.9139], ["O", 0.4678, 0.1702, 0.6911], ["O", 0.6693, 0.352, 0.9642], ["O", 0.566, 0.1304, 0.9056], ["Ti", 0.715, 0.7743, 0.8876], ["O", 0.159, 0.8379, 0.9633], ["O", 0.0566, 0.7677, 0.9154], ["O", 0.8519, 0.1676, 0.6456]]}, "definitions": "The barrier for holes is the channel's valence edge less the insulator's, and that for electrons is the insulator's conduction edge less the channel's. By our own rule, the glass's valence edge passes over one filled level for every 20 anions, which in oxides usually puts it 0.2 to 0.7 eV under the highest, and with nitrogen can put it further. Its conduction edge passes over up to as many empty levels that are spread over fewer than ten atoms.", "run_times": ["r²SCAN and HSE06 on the channel's crystal (8 atoms): 8 s on 16 vCPUs (Intel Xeon).", "melt, quench and vibrations of the glass with PET-MAD, 6 runs (106 atoms): 1,967 to 2,781 s each on 4 vCPUs (AMD EPYC).", "r²SCAN relaxation of the glass in the DFT code, 6 runs (106 atoms): 292 to 1,946 s each on 16 vCPUs (AMD EPYC, Intel Xeon).", "levels of the glass in the DFT code, once with HSE06 and twice with dielectric-dependent PBE0, 6 runs (106 atoms): 282 to 633 s each on 16 vCPUs (AMD EPYC, Intel Xeon).", "melt and quench of the insulator on the channel with PET-MAD, 10 runs (277 atoms): 1,419 to 4,903 s each on 16 vCPUs (AMD EPYC).", "r²SCAN relaxation of the stack in the DFT code, 10 runs (373 atoms): 224 to 1,053 s each on 16 vCPUs (AMD EPYC, Intel Xeon)."]}